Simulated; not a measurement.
{"formula": "Sr2Ni2Zn", "space_group": "R-3m", "property": "orbital make-up of the electronic states", "method": {"name": "r²SCAN+rVV10, with Löwdin's projections of the states", "program": "our DFT code", "known_error": "In our tests on 61 crystals, our DFT code and VASP agreed within 0.05 eV on a centre and 1 point on a share nine times in ten, but another choice of orbitals often changes a share by 10 to 60% of itself, and typically moves a centre by 0.1 eV, or by 0.3 for an early metal's d and 0.7 for a metal's p."}, "notes": ["Our DFT code projects the states on free atoms' orbitals, made orthogonal by Löwdin's method, and our own script averages over energy, so counts and shares are approximate.", "A shell's centre is the mean energy of the middle 80% of its filled states, over all its element's atoms, and its marks are the means around their 10% and 90% points. Its count includes its share of the bonds, so a formally empty shell has one too.", "In our tests against measurement (in arXiv:1505.05245 and arXiv:2007.11150), r²SCAN put the d states of Zn and Cd 1.6 to 3.2 eV too high.", "Energies are from the Fermi level, and states are counted down to −12 eV, or −17 for Zn 3d. A shell may have gaps between its marks, so its centre is a mean and needn't be a level. Weight in a distant band can pull a mark far out, and the centre too.", "Densities of states are of both spins, and are converged to about 5%, except beside narrow peaks and in dips. Those at the Fermi level are averaged over about 0.1 eV, so beside a steep edge they take in its tail.", "The rest of the states lies in shells that aren't named, such as most elements' outer s, or in no orbital, as between the atoms. Most metals' empty p shells aren't projected on, so their neighbours' counts and shares take in part of that weight.", "The empty d shell of Sr is projected on for the shares, and not for the counts.", "The d shell of Sr is wide enough to take in part of the neighbours' states, so its weight at the Fermi level can be too high."], "values": {"filled_shells": {"Ni 3d": {"electrons_per_atom": 9.1, "centre_eV": -1.69, "lower_mark_eV": -2.8, "upper_mark_eV": -0.7}, "Zn 3d": {"electrons_per_atom": 10.0, "centre_eV": -7.26, "lower_mark_eV": -7.4, "upper_mark_eV": -7.0}}, "states_at_the_fermi_level_per_eV_per_atom": 0.73, "mean_states_per_eV_per_atom_in_ranges_from_the_fermi_level": {"−1.5 to 0 eV": 1.31, "−0.3 to 0 eV": 0.71, "0 to 0.3 eV": 0.74, "0 to 1.5 eV": 0.74}, "shares_at_the_fermi_level_percent": {"Sr 4d": 38, "Ni 3d": 33, "Zn 3d": 1, "the rest": 29}, "states_at_the_fermi_level_per_eV_per_atom_of_its_element": {"Sr 4d": 0.69, "Ni 3d": 0.61, "Zn 3d": 0.023}}, "structure": {"cell": {"a": 4.146, "c": 26.903}, "sites": [["Sr", "6c", 0, 0, 0.4245], ["Ni", "6c", 0, 0, 0.3203], ["Zn", "3a", 0, 0, 0]], "relaxed_in": "r²SCAN+rVV10", "starting_structure": "a calculated one from the Alexandria database"}, "ground_state": {"method": "r²SCAN+rVV10", "program": "our DFT code", "energy_above_hull_meV_per_atom": 7, "magnetic_order": "none"}, "notes_on_the_results": {"notes": ["Within 1.5 eV of the Fermi level the density of states, per eV and atom and averaged over about 0.1 eV, is highest (3.05) at −1.45 eV. It stays above half of that from −1.63 to −1.32 eV, which reaches beyond those 1.5 eV. Within 1.5 eV of the Fermi level it is lowest (0.48) at −0.40 eV."]}, "run_times": {"this_property": ["Our DFT code, r²SCAN+rVV10 single point with density of states, 2 runs (5 atoms, 10×10×10 k-mesh, 18×18×18 k-mesh for the density of states): 23 to 32 s each on 16 vCPUs (AMD EPYC).", "Of these, the runs added for the analysis of the shells (methods run: r²SCAN+rVV10) used 8.5 vCPU-minutes.", "Of these, the runs added for the analysis of the Fermi level (methods run: r²SCAN+rVV10) used 6.1 vCPU-minutes.", "A calculation may also rest on runs that weren't added for it."]}}